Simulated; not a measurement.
{"material": "R-3c Zr₃O(0001) on R32 Ni₃S₂(10-11)", "family": "joints between two conductors", "design": {"substrate": "Ni3S2", "film": "Zr3O", "fit": 1}, "method": "One abrupt interface between two stoichiometric slabs in vacuum, at 0 K, with the film strained to the substrate. Indices are on the axes of each space group's standard setting. Each crystal was relaxed beforehand in r²SCAN+rVV10 in VASP. The learned potential PET-MAD ranked its faces and endings, and with D3 chose the arrangement, and but for magnetic metals and some other magnets set the film's thinning and inner displacements and each slab's far face, which DFT holds as they are. r²SCAN+rVV10 in our DFT code (PAW, 480 eV, dipole correction) relaxed up to 6 Å on each side of the interface, and the same atoms of each slab alone, for up to three pairs of endings. The values are those of the pair with the highest work of separation less the cost of its two cuts, which is the potential's less what the bare slabs gain in DFT.", "check_against_measurements": {"summary": "The works were compared with published values for 30 pairs. The 6 pairs of solid elements, whose values rest on estimated surface energies, were 0.27 J/m² off (root mean square), but the 24 of a metal on a carbide, nitride or boride, mostly measured as liquid drops and then raised by 28% (the median by which the solid metals' calculated surface energies exceed their liquids' measured surface tensions), were 1.3 J/m² too high on average, and their differences hardly beat predicting none (1.15 against 1.26 J/m²). The work functions of 41 faces, nearly all of elements, were 0.31 eV off, and 0.11 eV too low on average. Works between other compounds, and the distance, are unchecked. About a fifth of the library was added after this comparison: most of its magnets, ordered alloys and semimetals, every crystal of over 24 atoms, and those with Pr, Nd or a noble gas.", "properties": {"work of separation": {"bar": "missed, with an error in a change of 1.18 J/m², against a bar of 0.45 and 1.44 for predicting no change", "least_change_taken_as_resolved": "1.45 J/m²"}, "contact potential": {"bar": "missed, with an error in a change of 0.41 eV, against a bar of 0.30 and 0.82 for predicting no change", "least_change_taken_as_resolved": "0.45 eV"}}}, "warnings": ["Nothing tests how far the two crystals would react in time, or whether this interface could be grown. Other faces, endings or oxygen contents can give very different values."], "substrate": {"formula": "Ni3S2", "space_group": "R32", "lattice_lengths_A": [5.659, 5.659, 7.032], "face": "(10-11)", "cells_in_the_ending": 1, "outer_planes_before_relaxing": "NiS, Ni at 1.0 Å, NiS at 2.0 Å", "on_the_relaxed_bare_face": "each element's outermost atom lies at a depth of 0.0 Å for S and 0.1 Å for Ni", "bare_work_function_eV": 4.7}, "film": {"formula": "Zr3O", "space_group": "R-3c", "lattice_lengths_A": [5.644, 5.644, 15.541], "face": "(0001)", "cells_in_the_ending": 1, "outer_planes_before_relaxing": "Zr₃, O at 1.3 Å, Zr₃ at 2.6 Å", "on_the_relaxed_bare_face": "each element's outermost atom lies at a depth of 0.0 Å for Zr and 1.3 Å for O", "note": "The lattice lengths are the unstrained crystal's, and the bare levels the strained film's.", "bare_work_function_eV": 4.41}, "fit": "3 cells of Zr₃O(0001) on 5 of Ni₃S₂(10-11), with [1-210] along [1-210], in 80.9 Å² and 135 atoms; the film is strained by +0.3% and −2.6% in the plane and +1.0% along its normal", "values": {"work_of_separation_J_per_m2": 3.72, "shortest_distance_across_A": 2.47, "contact_potential_eV": -0.3}, "standard_errors": {}, "definitions": {"work_of_separation_J_per_m2": "The energy to part the interface into two relaxed slabs, with the film still strained.", "shortest_distance_across_A": "The shortest distance between an atom of the substrate and one of the film.", "contact_potential_eV": "The film's work function less the substrate's, on the bare faces that join."}, "search": ["the learned potential PET-MAD, with D3's dispersion, relaxed 64 placings of 2 pairs of endings, and has a work of separation of 3.82 J/m² for this one", "Ni₃S₂ ends, before relaxing and in one cell of its face, in NiS, Ni at 1.0 Å, NiS at 2.0 Å", "Zr₃O ends, before relaxing and in one cell of its face, in Zr₃, O at 1.3 Å, Zr₃ at 2.6 Å"], "other_endings": [], "bonding": "shortest distance across 2.47 Å (Zr–S, the film's atom first); contacts within 1.17 times their covalent radii and 0.7 Å of both atoms' shortest: Zr–S 18.6 per nm² at 2.47–3.21 Å, Zr–Ni 23.5 per nm² at 2.50–3.24 Å", "structure": {"cell_A": [[-3.982, 4.021, 0.0], [-12.142, -8.042, 0.0], [0.0, 0.0, 38.4]], "symbols": "Ni S Ni S Ni Ni S Ni S Ni Ni S Ni S Ni Ni S Ni S Ni Ni S Ni S Ni Ni S Ni S Ni Ni S Ni S Ni Ni S Ni S Ni Ni S Ni S Ni Ni S Ni S Ni Ni S Ni S Ni Ni S Ni S Ni Ni S Ni S Ni Ni S Ni S Ni Ni S Ni S Ni O Zr Zr Zr O Zr Zr Zr O Zr Zr Zr O Zr Zr Zr O Zr Zr Zr O Zr Zr Zr O Zr Zr Zr O Zr Zr Zr O Zr Zr Zr O Zr Zr Zr O Zr Zr Zr O Zr Zr Zr O Zr Zr Zr O Zr Zr Zr O Zr Zr Zr", "substrate_atoms": 75, "positions_from_the_learned_potential_A": [[-9.09, -3.8, 7.6], [-11.09, -2.97, 7.47], [-11.01, -0.95, 8.46], [-8.98, -0.92, 9.49], [-11.98, -2.91, 9.56], [-9.05, -3.98, 11.49], [-11.04, -2.98, 11.54], [-11.01, -0.99, 12.52], [-9.01, -0.97, 13.51], [-12.07, -2.99, 13.52], [-9.09, -4.11, 15.44], [-11.04, -3.1, 15.46], [-10.98, -1.15, 16.4], [-9.33, -0.7, 17.72], [-8.21, -3.52, 17.67], [-9.05, 0.22, 7.6], [-7.07, -2.97, 7.47], [-6.98, -0.95, 8.46], [-4.96, -0.92, 9.49], [-7.96, -2.91, 9.56], [-9.01, 0.04, 11.49], [-7.02, -2.98, 11.54], [-6.99, -0.99, 12.52], [-5.01, -0.97, 13.5], [-8.03, -2.97, 13.54], [-9.03, 0.02, 15.47], [-7.18, -3.06, 15.65], [-7.28, -1.32, 17.19], [-5.2, -1.03, 17.54], [-8.0, 1.1, 17.49], [-5.03, 0.22, 7.6], [-7.03, 1.05, 7.47], [-2.96, -0.95, 8.46], [-4.92, 3.1, 9.49], [-7.92, 1.11, 9.56], [-4.99, 0.04, 11.49], [-6.98, 1.04, 11.54], [-2.97, -0.99, 12.52], [-4.96, 3.08, 13.52], [-8.02, 1.07, 13.51], [-5.18, -0.02, 15.49], [-7.06, 1.08, 15.49], [-3.1, -0.95, 16.51], [-1.34, -0.55, 17.73], [-4.28, 0.96, 17.58], [-1.01, 0.22, 7.6], [-3.01, 1.05, 7.47], [-15.07, -4.97, 8.46], [-13.04, -4.94, 9.49], [-3.9, 1.11, 9.56], [-0.97, 0.04, 11.49], [-2.95, 1.04, 11.54], [-15.07, -5.01, 12.52], [-13.08, -5.02, 13.48], [-4.01, 1.06, 13.56], [-1.02, 0.04, 15.54], [-3.12, 1.07, 15.6], [-2.9, 2.92, 16.85], [-13.01, -5.04, 17.61], [-11.97, -7.0, 17.61], [-13.11, -3.8, 7.6], [-11.13, -6.99, 7.47], [-11.04, -4.97, 8.46], [-9.02, -4.94, 9.49], [-12.02, -6.93, 9.56], [-13.07, -3.98, 11.49], [-11.08, -7.0, 11.54], [-11.05, -5.01, 12.52], [-9.05, -5.02, 13.47], [-12.1, -7.01, 13.54], [-13.11, -4.1, 15.48], [-11.1, -7.16, 15.52], [-11.06, -5.09, 16.49], [-9.27, -5.37, 17.61], [-12.01, -3.06, 17.54], [-1.51, -0.24, 30.93], [-4.22, 2.48, 29.94], [-3.24, -0.72, 29.91], [-13.22, -6.54, 29.88], [-14.54, -5.16, 28.62], [-12.77, -4.76, 27.34], [-2.92, 1.14, 27.37], [-11.86, -7.85, 27.38], [-4.66, 0.63, 26.07], [-3.33, -0.68, 24.78], [-13.18, -6.56, 24.76], [-4.23, 2.41, 24.75], [-1.55, -0.25, 23.46], [-11.89, -7.86, 22.14], [-6.11, 2.07, 22.13], [-2.89, 1.09, 22.22], [-14.55, -5.16, 20.91], [-13.39, -6.61, 19.66], [-4.2, 2.4, 19.67], [-13.97, -3.49, 19.45], [-12.26, -2.92, 30.93], [-10.98, -4.22, 29.94], [-13.99, -3.4, 29.91], [-11.83, -1.18, 29.88], [-9.16, -3.82, 28.62], [-7.4, -3.42, 27.34], [-9.69, -5.56, 27.37], [-10.47, -2.48, 27.38], [-11.43, -6.07, 26.07], [-14.08, -3.36, 24.78], [-11.78, -1.2, 24.76], [-11.0, -4.29, 24.75], [-12.3, -2.96, 23.47], [-10.51, -2.62, 22.15], [-12.81, -4.7, 22.16], [-9.6, -5.66, 22.19], [-9.16, -3.93, 20.9], [-11.67, -1.23, 19.66], [-10.84, -4.5, 19.47], [-8.64, -2.11, 19.71], [-6.88, -1.58, 30.93], [-5.61, -2.88, 29.94], [-8.62, -2.06, 29.91], [-6.46, 0.16, 29.88], [-3.79, -2.48, 28.62], [-6.0, 1.94, 27.34], [-8.3, -0.2, 27.37], [-5.09, -1.14, 27.38], [-10.04, -0.71, 26.07], [-8.7, -2.02, 24.78], [-6.41, 0.14, 24.76], [-5.62, -2.95, 24.75], [-6.94, -1.59, 23.44], [-5.2, -1.14, 22.08], [-7.42, -3.39, 22.23], [-8.27, -0.24, 22.12], [-3.87, -2.46, 20.84], [-6.47, 0.25, 19.51], [-5.69, -2.86, 19.5], [-3.36, -0.79, 19.42]], "relaxed_positions_A": [[-9.09, -3.8, 7.6], [-11.09, -2.97, 7.47], [-11.01, -0.95, 8.46], [-8.98, -0.92, 9.49], [-11.98, -2.91, 9.56], [-9.05, -3.98, 11.49], [-11.04, -2.98, 11.54], [-11.01, -0.99, 12.52], [-9.01, -0.96, 13.53], [-12.05, -2.99, 13.53], [-9.07, -4.08, 15.5], [-11.03, -3.08, 15.49], [-11.0, -1.12, 16.46], [-9.26, -0.68, 17.69], [-8.11, -3.4, 17.72], [-9.05, 0.22, 7.6], [-7.07, -2.97, 7.47], [-6.98, -0.95, 8.46], [-4.96, -0.92, 9.49], [-7.96, -2.91, 9.56], [-9.01, 0.04, 11.49], [-7.02, -2.98, 11.54], [-6.99, -0.99, 12.52], [-5.0, -0.96, 13.52], [-8.03, -2.97, 13.56], [-9.03, 0.04, 15.51], [-7.15, -3.02, 15.64], [-7.19, -1.23, 17.21], [-5.11, -0.94, 17.56], [-8.0, 1.13, 17.49], [-5.03, 0.22, 7.6], [-7.03, 1.05, 7.47], [-2.96, -0.95, 8.46], [-4.92, 3.1, 9.49], [-7.92, 1.11, 9.56], [-4.99, 0.04, 11.49], [-6.98, 1.04, 11.54], [-2.97, -0.99, 12.52], [-4.96, 3.07, 13.52], [-8.01, 1.05, 13.52], [-5.14, 0.02, 15.5], [-7.04, 1.09, 15.51], [-3.06, -0.94, 16.5], [-1.26, -0.68, 17.67], [-4.21, 1.04, 17.58], [-1.01, 0.22, 7.6], [-3.01, 1.05, 7.47], [-15.07, -4.97, 8.46], [-13.04, -4.94, 9.49], [-3.9, 1.11, 9.56], [-0.97, 0.04, 11.49], [-2.95, 1.04, 11.54], [-15.07, -5.01, 12.52], [-13.07, -5.01, 13.5], [-3.99, 1.06, 13.54], [-1.01, 0.04, 15.54], [-3.07, 1.08, 15.56], [-2.89, 2.96, 16.77], [-13.01, -5.02, 17.61], [-12.02, -7.03, 17.63], [-13.11, -3.8, 7.6], [-11.13, -6.99, 7.47], [-11.04, -4.97, 8.46], [-9.02, -4.94, 9.49], [-12.02, -6.93, 9.56], [-13.07, -3.98, 11.49], [-11.08, -7.0, 11.54], [-11.05, -5.01, 12.52], [-9.04, -5.0, 13.5], [-12.09, -7.01, 13.54], [-13.08, -4.06, 15.5], [-11.1, -7.12, 15.53], [-11.06, -5.1, 16.56], [-9.18, -5.23, 17.53], [-12.06, -3.04, 17.55], [-1.48, -0.2, 31.0], [-4.19, 2.52, 30.01], [-3.22, -0.68, 29.98], [-13.2, -6.5, 29.95], [-14.51, -5.12, 28.69], [-12.74, -4.72, 27.4], [-2.9, 1.18, 27.44], [-11.83, -7.81, 27.45], [-4.63, 0.67, 26.14], [-3.3, -0.64, 24.85], [-13.15, -6.52, 24.83], [-4.2, 2.45, 24.82], [-1.52, -0.22, 23.52], [-11.87, -7.82, 22.21], [-6.07, 2.11, 22.19], [-2.85, 1.14, 22.27], [-14.53, -5.12, 20.94], [-13.35, -6.55, 19.69], [-4.16, 2.46, 19.7], [-13.95, -3.46, 19.5], [-12.23, -2.88, 31.0], [-10.96, -4.18, 30.01], [-13.96, -3.36, 29.98], [-11.81, -1.14, 29.95], [-9.14, -3.78, 28.69], [-7.37, -3.38, 27.4], [-9.66, -5.53, 27.44], [-10.44, -2.45, 27.45], [-11.4, -6.03, 26.14], [-14.05, -3.33, 24.85], [-11.76, -1.16, 24.83], [-10.97, -4.25, 24.82], [-12.25, -2.92, 23.53], [-10.49, -2.58, 22.18], [-12.78, -4.64, 22.21], [-9.58, -5.61, 22.26], [-9.12, -3.89, 20.91], [-11.72, -1.2, 19.68], [-10.82, -4.43, 19.52], [-8.62, -2.03, 19.76], [-6.86, -1.54, 31.0], [-5.58, -2.84, 30.01], [-8.59, -2.02, 29.98], [-6.43, 0.2, 29.95], [-3.76, -2.44, 28.69], [-5.98, 1.98, 27.4], [-8.27, -0.16, 27.44], [-5.07, -1.1, 27.45], [-10.01, -0.67, 26.14], [-8.68, -1.98, 24.85], [-6.38, 0.18, 24.83], [-5.6, -2.91, 24.82], [-6.92, -1.55, 23.5], [-5.17, -1.11, 22.17], [-7.39, -3.35, 22.26], [-8.24, -0.2, 22.19], [-3.84, -2.42, 20.91], [-6.44, 0.3, 19.57], [-5.65, -2.85, 19.55], [-3.34, -0.75, 19.47]], "largest_force_eV_per_A": 0.07}, "run_times": ["structure search with the learned potential PET-MAD and D3 (135 atoms): 296 s on 16 vCPUs (AMD EPYC).", "r²SCAN+rVV10 relaxation of a slab in our DFT code, 3 runs (60 to 135 atoms): 77 to 937 s each on 16 vCPUs (AMD EPYC).", "r²SCAN+rVV10 single point of a slab in our DFT code, 3 runs (60 to 135 atoms): 61 to 211 s each on 16 vCPUs (AMD EPYC, Intel Xeon)."]}